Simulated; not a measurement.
{"formula": "Fe3Ge", "space_group": "P6_3/mmc", "property": "pair of antisites", "of": {"defect": "Fe and Ge on each other's sites", "charge": 0}, "method": {"name": "r²SCAN supercell, relaxed in a fixed cell", "program": "dft", "known_error": "It wasn't checked against measurement; in seven tests a larger cell changed it by up to 0.34 eV, and may change it by more where the two atoms aren't neighbours or leave their sites."}, "notes": ["Two nearby atoms of unlike elements, from among Fe and Ge, were exchanged in a ferromagnetic supercell of 64 atoms that repeats every 9.9 Å, and all atoms were relaxed in the fixed cell.", "The remaining notes are on the crystal's structure and ground state.", "A real form can lie above another if it is made at high pressure or temperature. DFT can also misrank two forms, as r²SCAN puts rutile above anatase, and hcp Co above bcc.", "r²SCAN puts the magnetic metals Cr, Fe and Co too low in energy beside many of their compounds, so one that has been made can seem unstable, most of all where that element is among its competing phases.", "r²SCAN can give a metal moments that are too large, or that the real one lacks, and can choose the wrong order."], "values": {"energy_to_exchange_two_nearby_atoms_eV": 1.61}, "structure": {"cell": {"a": 5.175, "c": 4.231}, "sites": [["Fe", "6h", 0.8392, 0.6784, 0.25], ["Ge", "2c", "1/3", "2/3", 0.25]], "relaxed_in": "r²SCAN", "starting_structure": "a measured one from the Crystallography Open Database"}, "ground_state": {"method": "r²SCAN", "program": "dft", "energy_above_hull_meV_per_atom": 37, "magnetic_order": "ferromagnetic"}, "notes_on_the_results": {"notes": ["The cheapest pair is Fe–Ge (2.59 Å), whose exchange takes 1.61 eV.", "The mean distance to the atoms that were nearest to each site goes from 2.58 to 2.62 Å with Ge on Fe's site (9 Fe and 3 Ge, which end at 2.47 to 2.89 Å) and from 2.60 to 2.60 Å with Fe on Ge's site (1 Ge and 11 Fe, which end at 2.42 to 2.69 Å).", "The exchanged atoms' moments: Fe +2.8 μB, against +2.7 on its own site. Each is counted in a sphere whose size follows the atom's shortest bond, so part of a change can come from that. It changes the crystal's net moment by +0.26 μB.", "A learned potential (PET-OMat) gave DFT its first guesses, and found no other low minimum by pushing the atoms around this pair, leaving aside any in which it goes back. Also relaxed: Fe–Ge (2.62 Å), 0.04 eV higher.", "The remaining notes are on the crystal's structure and ground state.", "The crystal lies 37 meV per atom above another structure of this formula, one from the Materials Project in space group Pm-3m."]}, "run_times": {"this_property": ["The learned potential PET-OMat, relaxations of a supercell with an antisite pair (64 atoms, 2 defect positions): 19 s on 16 vCPUs (Intel Xeon).", "r²SCAN relaxation in a fixed cell, 3 runs (64 atoms, 3×3×3 k-mesh, spin-polarised): from 3.1 min (4 steps) to 7.9 min (8 steps) on 16 vCPUs (AMD EPYC), summing to 15 min.", "r²SCAN single point, 3 runs (64 atoms, spin-polarised): from 2.6 min (3×3×3 k-mesh) to 14 min (6×6×6 k-mesh) on 16 vCPUs (AMD EPYC), summing to 21 min.", "r²SCAN single point, 2 runs (8 atoms, spin-polarised): 15 s (216 k-points) and 68 s (1,728 k-points) on 4 vCPUs (Intel Xeon).", "r²SCAN single point (64 atoms, 6×6×6 k-mesh, spin-polarised): 7.8 min on 32 vCPUs (AMD EPYC).", "Together these used 14 vCPU-hours.", "Its runs, timed or not, include those on the perfect crystal."]}}